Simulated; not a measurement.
{"formula": "EuAl2Ge", "space_group": "Pnma", "property": "surface energy and work function", "of": {"face": "(2 1 0)", "termination": "Al, with Ge at 0.28 Å beneath it as cut"}, "method": {"name": "r²SCAN on a slab", "program": "dft", "known_error": "In our r²SCAN tests on four faces of Fe and Ni, work functions were 0.25 to 1.0 eV too low, and Fe's mean surface energy matched measurement; other magnets' are untested."}, "notes": ["The slab was started in the crystal's magnetic order, and no other was tried at the face.", "The surface stress is rough: in our test on one face of a metal, it went from 0.8 to 1.9 N/m with the mesh and the thickness.", "The moments are sizes, for each element's outermost atoms, however deep those lie. Each is within a sphere whose radius is about 0.4 of its atom's shortest bond, so a change in that bond at the face changes the value by that alone.", "The cut breaks 12.8 Eu–Al (3.19 to 3.68 Å), 6.4 Al–Ge (2.56 to 2.64 Å), 6.4 Eu–Ge (3.14 to 3.51 Å) and 3.2 Al–Al (2.71 Å) bonds per nm², for the two new faces together.", "The slab is bare and stoichiometric. A learned potential (PET-OMat) chose its cut and starting positions, from which r²SCAN relaxed it. A reconstruction may have been missed, and no other thickness was tried.", "The remaining notes are on the crystal's structure and ground state.", "r²SCAN puts Eu's filled 4f levels too high, which narrows the gap of a compound of divalent Eu or closes it, and its volume can be 5% too small.", "r²SCAN can choose the wrong magnetic order in a metal."], "caution": "The crystal's structure or ground state is in some doubt; see the notes after the results.", "values": {"surface_energy_J_per_m2": 0.8, "work_function_eV": 3.94, "tensile_surface_stress_averaged_over_directions_N_per_m": 1.0, "outer_atoms_move_out_from_slab_middle_A": {"Al": -0.02}, "moment_within_spheres_of_topmost_atoms_μB": {"Eu": 6.82}, "their_moment_within_spheres_in_the_crystal_μB": {"Eu": 6.82}}, "structure": {"cell": {"a": 7.215, "b": 4.284, "c": 11.174}, "sites": [["Eu", "4c", 0.1458, 0.25, 0.1401], ["Al", "4c", 0.0273, 0.25, 0.6569], ["Al", "4c", 0.1496, 0.25, 0.4373], ["Ge", "4c", 0.1728, 0.25, 0.8593]], "relaxed_in": "r²SCAN", "starting_structure": "a calculated one from the Materials Project", "slab": {"atoms": 128, "thickness_A": 11.0, "surface_cell": {"a": 15.82, "b": 15.82, "gamma": 89.9}}}, "ground_state": {"method": "r²SCAN", "program": "dft", "energy_above_hull_meV_per_atom": 0, "magnetic_order": "antiferromagnetic", "kind_of_order_is_decided_in_this_method": false}, "notes_on_the_results": {"notes": ["The remaining notes are on the crystal's structure and ground state.", "The magnetic order is undecided, since the lowest states are too close to rank with confidence."]}, "run_times": {"this_property": ["The learned potential PET-OMat, first guess at the structure, which DFT may not use (32 atoms): 10 s on 4 vCPUs (AMD EPYC).", "The learned potential PET-OMat, screening and relaxations of candidate slabs, 4 runs: from 64 s (at most 96 atoms, 1 face) to 4.8 min (at most 151 atoms, 4 faces) on 16 vCPUs (AMD EPYC), summing to 12 min.", "r²SCAN relaxation in a fixed cell, 5 runs (spin-polarised, cell with vacuum, 5 steps): from 1.8 min (32 atoms, 27 k-points) to 18 min (128 atoms, 9 k-points) on 16 vCPUs (Intel Xeon), summing to 44 min.", "r²SCAN single point, 8 runs (spin-polarised): from 2.0 min (32 atoms, 52 k-points, cell with vacuum) to 17 min (128 atoms, 16 k-points, cell with vacuum) on 16 vCPUs (Intel Xeon), summing to 51 min.", "Together these used 28 vCPU-hours.", "These runs were for 5 cuts of its faces together."]}}